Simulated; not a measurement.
{"formula": "Cs4TeSe", "space_group": "P4/mmm", "property": "refractive index and optical absorption", "method": {"name": "r²SCAN+rVV10 by independent particles, moved to HSE06's gap, without excitons, local fields, phonons or spin–orbit coupling", "program": "dft", "known_error": "In our tests on 54 crystals with direct gaps over 1.2 eV, it missed the refractive index measured below the gap by 3% on average, while Abbe numbers were about a quarter too high, and absorption near the edge was often only half the measured."}, "notes": ["If p, d or f levels of Te form a band edge, spin–orbit coupling mixes them, which can brighten a weak or forbidden transition, though not one that parity forbids.", "The onsets share the error of HSE06's gap. In our tests on 150 semiconductors to which it gave 1 to 4 eV, HSE06 missed the measured gap by 0.3 eV on average, and was up to about 1 eV too narrow in ionic ones.", "The remaining notes are on the crystal's structure and ground state.", "The gap in r²SCAN+rVV10 is typically 20 to 30% too narrow, by our tests."], "caution": "Some of these results are doubtful; see the notes after them.", "structure": {"cell": {"a": 6.062, "c": 8.664}, "sites": [["Cs", "4i", 0, 0.5, 0.2635], ["Te", "1a", 0, 0, 0], ["Se", "1d", 0.5, 0.5, 0.5]], "relaxed_in": "r²SCAN+rVV10", "starting_structure": "a calculated one from the Open Quantum Materials Database"}, "values": {"refractive_index_at_long_wavelengths": 1.9, "electronic_permittivity": 3.61, "refractive_index_at_589_nm": 2.01, "refractive_index_at_589_nm_by_polarisation": {"across c": 2.01, "along c": 2.02}, "birefringence_at_long_wavelengths": 0.005, "birefringence_at_589_nm": 0.008, "abbe_number": null, "onset_of_direct_absorption_at_1_per_μm_eV": 3.16, "onset_above_band_gap_eV": 0.53, "onset_of_direct_absorption_at_10_per_μm_eV": 3.47, "direct_absorption_at_589_nm_per_μm": 0, "efficiency_of_an_ideal_solar_cell_0.5_μm_thick_by_direct_absorption_percent": 2.7}, "ground_state": {"method": "r²SCAN+rVV10", "program": "dft", "energy_above_hull_meV_per_atom": 25, "magnetic_order": "none"}, "notes_on_the_results": {"notes": ["Every transition is moved up by 0.59 eV, which makes the least direct gap 2.63 eV, as in HSE06. That is also its band gap.", "The transition across r²SCAN+rVV10's least direct gap, at Γ, is weak: its Kane energy 2|p|²/m is 0.03 eV, as a mean over polarisations (0.04 across c and 0.00 along c). That is summed over the 2 transitions within about 0.03 eV of the lowest. The first transition at that point whose mean Kane energy is 1 eV or more lies 0.53 eV higher.", "Direct absorption that is under 1 per μm, but can still matter in a thick piece, begins at the least direct gap of 2.63 eV.", "Up to 10 eV, the mean ε₂, smoothed by 0.1 eV, has peaks of 4.8 at 3.9 eV, 5.9 at 5.2 eV and 4.0 at 7.2 eV.", "The mean index rises by 0.1064 from 656 to 486 nm, for an Abbe number of 9.5, which doesn't count, since the crystal absorbs at or near those wavelengths.", "Sunlight (AM1.5G) offers 4.7 mA/cm² above the band gap of 2.63 eV, of which a film 500 nm thick on a mirror, with no reflection at its front, absorbs 1.3. With only the radiative loss of a perfect absorber with that gap, a film's efficiency would be 2.7%.", "Spin–orbit coupling, which is left out, narrows the least direct gap by 0.14 eV, and may move the onsets by as much."]}, "run_times": {"this_property": ["HSE06 single point (6 atoms, 32 k-points): 10 s on 16 vCPUs (AMD EPYC).", "r²SCAN+rVV10 single point with independent-particle optics (6 atoms, 64 k-points, 86 bands, k·p interpolation between the k-points): 63 s on 4 vCPUs (Intel Xeon).", "r²SCAN+rVV10 single point with independent-particle optics (6 atoms, 64 k-points, 1 k-point for the optics, 16 empty bands): 14 s on 4 vCPUs (Intel Xeon).", "Together these used 7.8 vCPU-minutes."]}}